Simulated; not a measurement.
{"formula": "Cs2BaPu3O12", "space_group": "P-1", "property": "relaxed structure and formation energy", "method": {"name": "r²SCAN+U (U = 1 eV on Pu)", "program": "dft", "known_error": "On 18 oxides and halides of Np and Pu in our tests, each left out of the fit of its elements' energies, it missed measured formation enthalpies by 0.04 eV per atom on average, but, partly against estimated enthalpies, it put some halides 0.05 to 0.27 too low."}, "notes": ["A learned potential took the relaxation's first steps, and DFT finished it. No distortion of lower symmetry was looked for, except any that an order of spins or orbitals brings, so the crystal may be unstable against one.", "The values with spin–orbit coupling rest on a further run, with no atom moved and the spins started along c. All the others leave it out.", "The hull is built from a list of measured and predicted phases of these elements, in the same method. Most of those were relaxed by a learned potential and then loosely by DFT, which in a few left the potential's cell as it was.", "The energies of the metals with a U, and of O₂, F₂ and Cl₂, each have a shift that is fitted to measured formation enthalpies.", "The density takes Pu's mass number as 244.", "A label such as Pu1 counts that element's sites, in the structure's order.", "The formation energy is relative to bcc Cs, bcc Ba, Pu's fitted energy and O₂'s fitted energy.", "The moments on plutonium are the spins alone, without the orbital moment, which opposes the spin and is usually as large or larger. The real moments on plutonium, and their order, may be quite different, or they may vanish.", "Plutonium has no stable isotope, so this crystal is radioactive.", "The formation energy isn't corrected for spin–orbit coupling.", "In our tests on NpO₂ and PuO₂, the gap in r²SCAN+U was 0.9 to 1.4 eV too narrow (against the measured gaps in McCleskey et al., J. Appl. Phys. 113, 013515, 2013).", "With spin–orbit coupling a gap in r²SCAN+U is usually too narrow, so it needn't be nearer the real one than the gap without.", "r²SCAN+U can choose the wrong magnetic order, or give one to a crystal that really has none."], "caution": "Some of these results are doubtful; see the notes after them.", "structure": {"cell": {"a": 7.338, "b": 7.642, "c": 7.671, "alpha": 62.89, "beta": 63.43, "gamma": 63.6}, "sites": [["Cs", "2i", 0.3631, 0.3891, 0.3938], ["Ba", "1a", 0, 0, 0], ["Pu", "1b", 0, 0, 0.5], ["Pu", "1c", 0, 0.5, 0], ["Pu", "1d", 0.5, 0, 0], ["O", "2i", 0.0105, 0.6944, 0.6863], ["O", "2i", 0.1927, 0.9884, 0.5976], ["O", "2i", 0.1971, 0.5935, 0.9872], ["O", "2i", 0.2297, 0.2678, 0.8882], ["O", "2i", 0.2408, 0.8865, 0.26], ["O", "2i", 0.472, 0.8821, 0.8628]], "relaxed_in": "r²SCAN+U (U = 1 eV on Pu)", "before_relaxation": {"source": "a calculated one from the Alexandria database", "space_group": "R-3m", "cell": {"a": 8.12, "c": 18.155}, "sites": [["Cs", "6c", 0, 0, 0.3914], ["Ba", "3a", 0, 0, 0], ["Pu", "9d", 0.5, 0, 0.5], ["O", "18h", 0.1237, 0.8763, 0.1502], ["O", "18h", 0.1494, 0.8506, 0.7317]]}}, "values": {"formation_energy_eV_per_atom": -2.567, "energy_above_hull_meV_per_atom": 0, "band_gap_eV": 1.54, "gap_is_direct": false, "least_direct_gap_eV": 1.62, "density_g_per_cm3": 6.75, "volume_Å3_per_atom": 18.13, "magnetic_order": "ferrimagnetic", "kind_of_order_is_decided_in_this_method": false, "net_moment_μB_per_formula_unit": 2.0, "band_gap_with_spin_orbit_eV": 1.16, "dimensions_of_bonding": 3, "is_polar": false, "nearest_neighbours_Å": {"Pu–O": 1.78, "Ba–O": 2.79, "Cs–O": 3.0}, "neighbours": {"Cs": "9 O at 3.00 to 3.42 Å [3 more O at 3.96 to 4.06 Å]", "Ba": "10 O at 2.79 to 2.96 Å", "Pu1": "6 O (2 at 1.83, 2 at 2.10 and 2 at 2.11 Å, the nearest two 180° apart) [PuO₆ octahedron, uneven bonds, angles 87 to 93°]", "Pu2": "6 O (2 at 1.83, 2 at 2.04 and 2 at 2.16 Å) [PuO₆ octahedron, uneven bonds]", "Pu3": "6 O (2 at 1.78, 2 at 2.20 and 2 at 2.27 Å, the nearest two 180° apart) [PuO₆ octahedron, uneven bonds, angles 84 to 96°]", "O1": "2 Pu at 2.10 and 2.16 Å (139° apart) and 2 Cs at 3.37 and 3.42 Å", "O2 and O3": "1 Pu at 1.83 Å, 1 Ba at 2.79 to 2.81 Å and 2 Cs at 3.25 to 3.30 Å", "O4 and O5": "2 Pu at 2.04 to 2.27 Å (133° apart), 1 Ba at 2.82 to 2.84 Å and 1 Cs at 3.24 to 3.25 Å", "O6": "1 Pu at 1.78 Å, 1 Ba at 2.96 Å and 1 Cs at 3.00 Å"}, "shortest_distances_of_other_pairs_Å": {"Ba–Pu": 3.67, "Pu–Pu": 3.95}, "lowest_mixture_of_other_formulas": [{"formula": "CsPuO4", "space_group": "P2_1/c", "share_of_atoms": 0.667, "formation_energy_eV_per_atom": -2.352, "structure_is_by_analogy": true}, {"formula": "BaPuO4", "space_group": "Pbcm", "share_of_atoms": 0.333, "formation_energy_eV_per_atom": -2.996, "structure_is_by_analogy": true}], "energy_above_that_mixture_meV_per_atom": 0}, "notes_on_the_results": {"notes": ["The crystal's relaxation moved far from the starting structure.", "The crystal's relaxation began in space group R-3m with 18 atoms in the primitive cell, and didn't keep that symmetry.", "Through its 10 O, Ba shares faces with 2 Pu, and edges with 4 Pu. Through their 6 O, Pu1 and Pu2 each share edges with 2 Ba, and corners with 4 Pu (Pu–O–Pu 133 to 139°). Through its 6 O, Pu3 shares faces with 2 Ba, and corners with 4 Pu (Pu–O–Pu 133°). That count leaves out Cs.", "No other structure of this formula was found to lie lower.", "The magnetic order is undecided, since the lowest states are too close to rank with confidence.", "Occupations of the f shells' natural orbitals, out of 1 for each spin, with U = 1 eV on Pu: Pu2, majority 0.99, 0.63, 0.48, 0.38, 0.26, 0.25, 0.18 and minority 0.56, 0.32, 0.26, 0.22, 0.20, 0.18, 0.00; Pu3, majority 0.99, 0.98, 0.66, 0.33, 0.31, 0.17, 0.14 and minority 0.57, 0.25, 0.23, 0.14, 0.11, 0.06, 0.00; Pu1, majority 0.99, 0.63, 0.46, 0.42, 0.26, 0.25, 0.18 and minority 0.55, 0.28 × 2, 0.21, 0.20, 0.17, 0.00. These 5f orbitals are found without spin–orbit coupling, which would mix them, so the real states are combinations of them.", "The electrons with a U may settle in several states, and this is the lowest that a search found in this cell. The orbitals with a U have less symmetry than the starting structure, and the atoms were free to follow. An order of f orbitals can distort a crystal far more here than it really does.", "The band gap is indirect, from the zone-boundary point k = (0, 0.5, 0) to the zone-boundary point k = (0.5, 0.5, 0.5). Both edges of the gap belong to the majority spin. The least direct gap within one spin lies at Γ. Here k is in the reciprocal axes of the conventional cell."]}, "run_times": {"relaxation_and_ground_state": ["The learned potential PET-OMat, first guess at the structure, which DFT may not use (18 atoms): 10 s on 4 vCPUs (AMD EPYC).", "r²SCAN+U single point, 9 runs (18 atoms, 3×3×3 k-mesh): from 55 s to 9.0 min (both of those: spin-polarised) on 4 vCPUs (Intel Xeon), summing to 39 min.", "r²SCAN+U single point, 40 runs (spin-polarised): from 11 s (18 atoms, 3×3×3 k-mesh, light settings) to 4.8 min (36 atoms, 72 k-points) on 16 vCPUs, summing to 33 min.", "r²SCAN+U search for the lowest filling of the orbitals, 3 runs (18 atoms, spin-polarised, light settings): from 56 s (12 k-points) to 5.1 min (2×2×2 k-mesh) on 4 vCPUs (Intel Xeon), summing to 11 min.", "r²SCAN+U relaxation, 5 runs (18 atoms, spin-polarised): from 1.8 min (5×5×5 k-mesh, 2 steps) to 8.2 min (4×4×4 k-mesh, 20 steps) on 16 vCPUs, summing to 23 min.", "r²SCAN+U relaxation, unconverged (18 atoms, 4×4×4 k-mesh, spin-polarised, 30 steps): 15 min on 16 vCPUs (AMD EPYC).", "r²SCAN+U relaxation, with its SCF unconverged (18 atoms, 60 k-points, spin-polarised): 66 s on 16 vCPUs (AMD EPYC).", "r²SCAN+U single point with band energies, 3 runs (18 atoms, spin-polarised): from 25 s (3×3×3 k-mesh, bands at 18 k-points) to 2.0 min (144 k-points, bands at 155 k-points) on 16 vCPUs, summing to 3.3 min.", "r²SCAN+U+SOC single point with band energies, 2 runs (18 atoms, 3×3×3 k-mesh): 4.3 min (bands at 18 k-points) and 15 min (with a search for the band edges over many further k-points) on 16 vCPUs.", "Together these used 29 vCPU-hours."]}}